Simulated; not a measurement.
{"formula": "ErWC2", "space_group": "Pnma", "property": "Seebeck coefficient against doping and temperature", "of": {"carriers": "holes"}, "method": {"name": "Boltzmann equation at a constant relaxation time, on r²SCAN's bands with spin–orbit coupling", "program": "VASP 6.6.1 and BoltzTraP2 26.3.1", "known_error": "In our tests on six undoped semimetals at 300 K, it had the wrong sign in four, and missed the measured coefficients by 9 to 177 μV/K. In later tests with our DFT code on ScAs and WSi₂, whose bands overlap by over 1 eV, it had the right signs, and missed their small coefficients by up to 7 μV/K. Our only test on a doped crystal whose bands overlap by over 0.1 eV in r²SCAN was Cu₃SbSe₄, which is really a semiconductor, and there it missed measured coefficients by up to 340 μV/K."}, "notes": ["The bands are VASP's, with its own PAW files, since our DFT code can't give spin–orbit coupling with the PAW files that we made to hold 4f in the core. So their gap without the coupling can differ from the ground state's.", "Each mass is that of one parabolic band with as many holes and the same conductivity or Seebeck coefficient. Those are of the holes alone, and count the undoped crystal's own among them.", "The values without an axis are for grains of all orientations side by side.", "While one sign of carrier conducts, the coefficient depends on how the relaxation time changes with energy, and not on its length. The second set of values has scattering in proportion to the density of states, which in doped crystals missed measurements by more, nearly always falling short, and sometimes had the wrong sign. Among undoped semimetals it had the measured sign in CoSi, NbP, NbAs, TaAs and ScAs, but on r²SCAN's bands not in Fe₂VAl.", "Doping only moves the Fermi level in the static crystal's bands, which is crude at 10²¹ per cm³. Phonon drag and polarons are left out, and whether the crystal can be so doped or so heated isn't calculated.", "The remaining notes are on the crystal's structure and ground state.", "Er is calculated as trivalent, with its 4f electrons held in the core, so their moment and levels are left out. Its PAW file is pslibrary's, regenerated with an added f projector that was set by agreement with VASP.", "The ground state's values with spin–orbit coupling are our DFT code's without it, plus the changes that VASP finds in r²SCAN, since our DFT code can't add it with our PAW files that hold 4f electrons in the core."], "caution": "Some of these results are doubtful; see the notes after them.", "structure": {"cell": {"a": 5.68, "b": 3.338, "c": 10.725}, "sites": [["Er", "4c", 0.0866, 0.25, 0.1372], ["W", "4c", 0.4011, 0.25, 0.8891], ["C", "4c", 0.1586, 0.25, 0.7529], ["C", "4c", 0.2259, 0.25, 0.4848]], "relaxed_in": "r²SCAN", "starting_structure": "a calculated one from the Materials Project"}, "values": {"net_doping_per_cm3": [1e+18, 1e+19, 1e+20, 1e+21], "seebeck_coefficient_microvolt_per_K": {"300 K": [-2, -2, -2, -3], "600 K": [-3, -3, -3, -5], "900 K": [-5, -5, -5, -6]}, "seebeck_coefficient_with_scattering_by_density_of_states_microvolt_per_K": {"300 K": [9, 9, 8, 4], "600 K": [13, 12, 12, 7], "900 K": [11, 11, 11, 8]}, "seebeck_coefficient_by_axis_microvolt_per_K": {"a": {"300 K": [3, 3, 2, -2], "600 K": [8, 8, 7, 2], "900 K": [12, 12, 11, 8]}, "b": {"300 K": [2, 2, 2, 4], "600 K": [7, 7, 7, 7], "900 K": [8, 8, 8, 8]}, "c": {"300 K": [-12, -12, -12, -15], "600 K": [-24, -24, -25, -28], "900 K": [-37, -37, -37, -41]}}, "conductivity_over_relaxation_time_1e18_per_ohm_m_s": {"300 K": [200, 200, 200, 200], "600 K": [200, 200, 200, 200], "900 K": [200, 200, 200, 190]}, "conductivity_over_relaxation_time_by_axis_1e18_per_ohm_m_s": {"a": {"300 K": [120, 120, 120, 120], "600 K": [110, 110, 110, 110], "900 K": [110, 110, 110, 110]}, "b": {"300 K": [290, 290, 290, 300], "600 K": [290, 290, 290, 300], "900 K": [290, 290, 290, 300]}, "c": {"300 K": [190, 190, 190, 180], "600 K": [190, 190, 190, 170], "900 K": [180, 180, 180, 170]}}, "undoped_seebeck_coefficient_microvolt_per_K": {"300 K": -2, "600 K": -3, "900 K": -5}, "undoped_seebeck_coefficient_with_scattering_by_density_of_states_microvolt_per_K": {"300 K": 9, "600 K": 13, "900 K": 11}, "undoped_seebeck_coefficient_by_axis_microvolt_per_K": {"a": {"300 K": 3, "600 K": 8, "900 K": 12}, "b": {"300 K": 2, "600 K": 7, "900 K": 8}, "c": {"300 K": -12, "600 K": -24, "900 K": -37}}, "undoped_conductivity_over_relaxation_time_1e18_per_ohm_m_s": {"300 K": 200, "600 K": 200, "900 K": 200}, "undoped_conductivity_over_relaxation_time_by_axis_1e18_per_ohm_m_s": {"a": {"300 K": 120, "600 K": 110, "900 K": 110}, "b": {"300 K": 290, "600 K": 290, "900 K": 290}, "c": {"300 K": 190, "600 K": 190, "900 K": 180}}, "undoped_carriers_of_each_sign_per_cm3": {"300 K": 2e+21, "600 K": 2.1e+21, "900 K": 2.3e+21}, "fermi_level_below_the_valence_band_top_eV": {"300 K": [0.41, 0.41, 0.41, 0.45], "600 K": [0.41, 0.41, 0.41, 0.46], "900 K": [0.42, 0.42, 0.42, 0.46]}, "conductivity_mass_in_electron_masses": {"300 K": [0.53, 0.53, 0.54, 0.59], "600 K": [0.57, 0.57, 0.57, 0.63], "900 K": [0.63, 0.63, 0.63, 0.68]}, "seebeck_mass_in_electron_masses": {"300 K": [1.0, 1.0, 1.0, 1.0], "600 K": [1.1, 1.1, 1.1, 1.0], "900 K": [1.1, 1.1, 1.1, 1.0]}, "overlap_of_these_bands_eV": 0.72}, "ground_state": {"method": "r²SCAN", "program": "our DFT code", "energy_above_hull_meV_per_atom": 0, "magnetic_order_without_4f_moments": "none"}, "notes_on_the_results": {"notes": ["The undoped crystal's own electrons and holes change the coefficient by 10 μV/K or more up to 10²¹ per cm³ at 300 K, up to 10²¹ at 600 K and up to 10²¹ at 900 K, and the second set's often at heavier doping and lower temperature too. Those values, of which some even have their sign reversed, hang on the overlap, and on giving electrons and holes the same relaxation time. r²SCAN can close a real gap.", "The bands have an overlap of 0.72 eV, against an overlap of 0.73 eV without spin–orbit coupling. A narrow gap or an overlap can change much with the method, and these results with it. The 4f electrons of Er are held in the core. That leaves out their moments, which would scatter the carriers, and their levels, which may lie in the gap and trap them.", "Within 0.3 eV of their top, the valence bands have maxima at a point near k = (0.47, 0.02, 0.03) (one valley), at a point near k = (0.07, 0.01, 0.31) (4 valleys, 0.09 eV lower) and at a point near k = (0.5, 0.5, 0.39) (2 valleys, 0.16 eV lower). Here k is in the reciprocal axes of the conventional cell. Valleys with a barrier of under 15 meV between them count as one.", "BoltzTraP2 interpolated the bands from 804 k-points that symmetry leaves distinct, and misses further points in and around the overlap by about 8 meV.", "If the real crystal has a gap, even HSE06 may leave it too narrow or closed, since the structure was relaxed without one, which can move the bonds that set it.", "The undoped values hang on the overlap, and the coefficient above all on the assumption that electrons and holes have the same relaxation time. At 300, 600 and 900 K the two sets disagree even in its sign, so the bands alone don't settle it.", "No doping that was calculated gives the coefficient the carriers' own sign, so they have no power factor."]}, "run_times": {"this_property": ["VASP, r²SCAN single point (16 atoms, 24 k-points, light settings): 99 s on 4 vCPUs (Intel Xeon).", "VASP, r²SCAN single point (16 atoms, 240 k-points): 3.1 min on 16 vCPUs (AMD EPYC).", "VASP, r²SCAN single point with band energies (16 atoms, 240 k-points, bands at 129 k-points): 6.5 min on 16 vCPUs (Intel Xeon).", "VASP, r²SCAN+SOC single point with band energies, 4 runs (16 atoms, 270 k-points): from 23 min (bands at 48 k-points) to 67 min (bands at 279 k-points) on 32 vCPUs (AMD EPYC), summing to 3.4 h.", "BoltzTraP2, band interpolation and Boltzmann transport (16 atoms, 26 bands, 804 irreducible k-points): 36 s on 4 vCPUs (AMD EPYC).", "BoltzTraP2, band interpolation and search for valleys (16 atoms, 26 bands, 804 irreducible k-points): 24 s on 4 vCPUs (AMD EPYC).", "Together these used 110 vCPU-hours."]}}